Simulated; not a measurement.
{"series": "dissociative adsorption, as the reaction changes (crystal: GaN; face: (10-10); cover of the other sites: none; strain: strained by +1.5% in its plane; at two bonded surface atoms (bare Ga and bare N))", "what_changes": "the reaction", "about": "These values are gathered from the members' own records, and the series may have further members that aren't given here. A pair of members is compared in the methods that have both. The methods disagree on it if two put it in opposite orders, each by more than any stated margin, and it's otherwise too close to tell if one is within that margin. Signs are counted likewise. A percentage is null where the mean size is within the margin. Agreement between methods doesn't show that they're right.", "quantities": [{"quantity": "the adsorption energy, in eV", "methods_and_checks": ["Plane-wave PAW DFT on slabs in the DFT code, with no zero-point terms. A learned potential proposed the structures, r²SCAN+rVV10 converged them, and any other method is a single point on those. This sort of step missed our check against measurements. Against 3 measured activation energies of hydrides' and HCl's sticking on Si(001) and Ge(001), with zero-point terms added and the lowest of our mechanisms for each, r²SCAN+rVV10 was off by 0.33 eV on average (98% of their mean size), and too low in each. On the same structures the error was 0.26 eV (77%) in HSE06-D3(BJ), 0.21 eV (62%) in rev-vdW-DF2, 0.19 eV (57%) in RPBE. An apparent activation energy of sticking is only a rough measure of the saddle's energy from the gas. RPBE has no dispersion term, so can put a state that dispersion binds, as it does a large adsorbed molecule, far too high. The methods' agreement is therefore also counted without it."], "members": [{"member": "Ga(CH₃)₃(g) → Ga(CH₃)₂* + CH₃*", "r²SCAN+rVV10": -1.61, "HSE06-D3(BJ)": -1.73, "rev-vdW-DF2": -1.29, "RPBE": -0.13, "ωB97M-V": -1.69}, {"member": "NH₃(g) → NH₂* + H*", "r²SCAN+rVV10": -1.62, "HSE06-D3(BJ)": -1.59, "rev-vdW-DF2": -1.46, "RPBE": -1.01, "ωB97M-V": -1.57}], "agreement": {"margin": 0.03, "all methods but RPBE": {"on_each_member's_sign": {"agree": 2, "disagree": 0}, "on_each_pair's_order": {"agree": 0, "disagree": 1}}, "all methods": {"on_each_member's_sign": {"agree": 2, "disagree": 0}, "on_each_pair's_order": {"agree": 0, "disagree": 1}}, "HSE06-D3(BJ) against r²SCAN+rVV10": {"on_each_member's_sign": {"agree": 2, "disagree": 0}, "on_each_pair's_order": {"agree": 0, "disagree": 0, "too_close_to_tell": 1}, "mean_difference": -0.045, "mean_absolute_difference_as_percent_of_the_mean_size": 4.6, "mean_absolute_difference_in_changes_between_members_as_percent_of_their_mean_size": null}, "rev-vdW-DF2 against r²SCAN+rVV10": {"on_each_member's_sign": {"agree": 2, "disagree": 0}, "on_each_pair's_order": {"agree": 0, "disagree": 0, "too_close_to_tell": 1}, "mean_difference": 0.24, "mean_absolute_difference_as_percent_of_the_mean_size": 14.9, "mean_absolute_difference_in_changes_between_members_as_percent_of_their_mean_size": null}, "ωB97M-V against r²SCAN+rVV10": {"on_each_member's_sign": {"agree": 2, "disagree": 0}, "on_each_pair's_order": {"agree": 0, "disagree": 0, "too_close_to_tell": 1}, "mean_difference": -0.015, "mean_absolute_difference_as_percent_of_the_mean_size": 4.0, "mean_absolute_difference_in_changes_between_members_as_percent_of_their_mean_size": null}, "RPBE against r²SCAN+rVV10": {"on_each_member's_sign": {"agree": 2, "disagree": 0}, "on_each_pair's_order": {"agree": 0, "disagree": 0, "too_close_to_tell": 1}, "mean_difference": 1.04, "mean_absolute_difference_as_percent_of_the_mean_size": 64.7, "mean_absolute_difference_in_changes_between_members_as_percent_of_their_mean_size": null}}}, {"quantity": "the reaction energy, in eV", "methods_and_checks": ["Plane-wave PAW DFT on slabs in the DFT code, with no zero-point terms. A learned potential proposed the structures, r²SCAN+rVV10 converged them, and any other method is a single point on those. This sort of step missed our check against measurements. Against 3 measured activation energies of hydrides' and HCl's sticking on Si(001) and Ge(001), with zero-point terms added and the lowest of our mechanisms for each, r²SCAN+rVV10 was off by 0.33 eV on average (98% of their mean size), and too low in each. On the same structures the error was 0.26 eV (77%) in HSE06-D3(BJ), 0.21 eV (62%) in rev-vdW-DF2, 0.19 eV (57%) in RPBE. An apparent activation energy of sticking is only a rough measure of the saddle's energy from the gas. RPBE has no dispersion term, so can put a state that dispersion binds, as it does a large adsorbed molecule, far too high. The methods' agreement is therefore also counted without it."], "members": [{"member": "Ga(CH₃)₃(g) → Ga(CH₃)₂* + CH₃*", "r²SCAN+rVV10": -2.52, "HSE06-D3(BJ)": -2.65, "rev-vdW-DF2": -2.24, "RPBE": -1.18, "ωB97M-V": -2.59}, {"member": "NH₃(g) → NH₂* + H*", "r²SCAN+rVV10": -2.06, "HSE06-D3(BJ)": -2.08, "rev-vdW-DF2": -1.86, "RPBE": -1.47, "ωB97M-V": -2.11}], "agreement": {"margin": 0.03, "all methods but RPBE": {"on_each_member's_sign": {"agree": 2, "disagree": 0}, "on_each_pair's_order": {"agree": 1, "disagree": 0}}, "all methods": {"on_each_member's_sign": {"agree": 2, "disagree": 0}, "on_each_pair's_order": {"agree": 0, "disagree": 1}}, "HSE06-D3(BJ) against r²SCAN+rVV10": {"on_each_member's_sign": {"agree": 2, "disagree": 0}, "on_each_pair's_order": {"agree": 1, "disagree": 0}, "mean_difference": -0.075, "mean_absolute_difference_as_percent_of_the_mean_size": 3.3, "mean_absolute_difference_in_changes_between_members_as_percent_of_their_mean_size": 23.9}, "rev-vdW-DF2 against r²SCAN+rVV10": {"on_each_member's_sign": {"agree": 2, "disagree": 0}, "on_each_pair's_order": {"agree": 1, "disagree": 0}, "mean_difference": 0.24, "mean_absolute_difference_as_percent_of_the_mean_size": 10.5, "mean_absolute_difference_in_changes_between_members_as_percent_of_their_mean_size": 17.4}, "ωB97M-V against r²SCAN+rVV10": {"on_each_member's_sign": {"agree": 2, "disagree": 0}, "on_each_pair's_order": {"agree": 1, "disagree": 0}, "mean_difference": -0.06, "mean_absolute_difference_as_percent_of_the_mean_size": 2.6, "mean_absolute_difference_in_changes_between_members_as_percent_of_their_mean_size": 4.3}, "RPBE against r²SCAN+rVV10": {"on_each_member's_sign": {"agree": 2, "disagree": 0}, "on_each_pair's_order": {"agree": 0, "disagree": 1}, "mean_difference": 0.965, "mean_absolute_difference_as_percent_of_the_mean_size": 42.1, "mean_absolute_difference_in_changes_between_members_as_percent_of_their_mean_size": 163.0}}}]}